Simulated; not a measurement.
{"formula": "Mg5InGa4", "space_group": "P4/mmm", "property": "plasma frequency and Fermi velocity", "method": {"name": "r²SCAN", "program": "The DFT code and BoltzTraP2 26.3.1", "known_error": "In our tests on 28 metals, its plasma frequencies missed the measured ones by 13% in the median and were mostly too high, most of all in the magnets Fe and FeSn, at 1.7 and 2.6 times the measured."}, "notes": ["BoltzTraP2 interpolated the bands from 4640 irreducible k-points. The sums over the Fermi surface are at 300 K, without spin–orbit coupling. The plasma frequency is Drude's, unscreened. All electrons are taken to have one mean free path λ, which isn't calculated. Correlations that make electrons heavier are left out."], "caution": "The crystal's structure or ground state is in some doubt; see the notes after the results.", "structure": {"cell": {"a": 3.329, "c": 17.6}, "sites": [["Mg", "1a", 0, 0, 0], ["Mg", "2g", 0, 0, 0.1898], ["Mg", "2g", 0, 0, 0.3815], ["In", "1d", 0.5, 0.5, 0.5], ["Ga", "2h", 0.5, 0.5, 0.0947], ["Ga", "2h", 0.5, 0.5, 0.2857]], "relaxed_in": "r²SCAN", "starting_structure": "a calculated one from the Alexandria database"}, "values": {"plasma_frequency_eV": 9.28, "rms_fermi_velocity_1e5_m_per_s": 13.7, "resistivity_times_mean_free_path_1e-16_ohm_m2": 8.23, "lowest_plasma_frequency_eV": 9.11, "highest_plasma_frequency_eV": 9.36, "resistivity_times_mean_free_path_along_best_axis_1e-16_ohm_m2": 8.17, "resistivity_times_mean_free_path_along_worst_axis_1e-16_ohm_m2": 8.26}, "ground_state": {"method": "r²SCAN", "program": "dft", "energy_above_hull_meV_per_atom": 52, "magnetic_order": "none"}, "notes_on_the_results": {"notes": ["The plasma frequency is 9.36 eV in the ab plane and 9.11 along c, with a root mean square of 9.28. On their own k-mesh, these sums have 0.34 states per eV and atom at the Fermi level.", "The resistivity times λ is 8.26 × 10⁻¹⁶ Ω m² in the ab plane and 8.17 along c, with a harmonic mean of 8.23.", "The remaining notes are on the crystal's structure and ground state.", "Started from a learned potential's guess instead, DFT relaxes the crystal into another form, with space group P4/mmm and 19.33 Å³ per atom, which is 10 meV per atom lower, and which the energy above the hull doesn't count."]}, "run_times": {"this_property": ["r²SCAN single point with band energies (10 atoms, 288 k-points, bands at 56 k-points): 22 s on 4 vCPUs (AMD EPYC).", "r²SCAN single point with band energies, 12 runs (10 atoms, 288 k-points): from 8 s (bands at 288 k-points) to 39 s (bands at 1,740 k-points) on 16 vCPUs (AMD EPYC), summing to 4.1 min.", "BoltzTraP2, band interpolation and Boltzmann transport, 5 runs (10 atoms, 10 bands): from 16 s (675 irreducible k-points) to 35 s (1,740 irreducible k-points) on 4 vCPUs (AMD EPYC), summing to 1.9 min.", "BoltzTraP2, band interpolation and Boltzmann transport (10 atoms, 10 bands, 4,640 irreducible k-points): 1.9 min on 32 vCPUs (Intel Xeon).", "Together these used 2.2 vCPU-hours."]}}